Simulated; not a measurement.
{"formula": "Sr4Ti3NbO12", "space_group": "Im-3m", "property": "relaxed structure and formation energy", "method": {"name": "r²SCAN+U (U = 1.4 eV on Ti)", "program": "dft", "known_error": "On oxides and halides with a U in our tests, it missed measured formation enthalpies by 0.03 eV per atom and volumes by 1% on average. Its competing phases and elements may have used any of our builds. Put on one zero, their energies agreed within 0.13 meV per atom in nine of ten, but about one magnetic run in fifty ended in another state."}, "notes": ["A learned potential took the relaxation's first steps, and DFT finished it. No distortion of lower symmetry was looked for, except any that an order of spins or orbitals brings, so the crystal may be unstable against one.", "The hull is built from a list of measured and predicted phases of these elements, in the same method. Most of those were relaxed by a learned potential and then loosely by DFT, which in a few left the potential's cell as it was.", "The energies of the metals with a U, and of O₂, F₂ and Cl₂, each have a shift that is fitted to measured formation enthalpies.", "The states at the Fermi level are averaged over about 0.1 eV.", "A label such as O1 counts that element's sites, in the structure's order.", "The formation energy is relative to fcc Sr (ferromagnetic in r²SCAN, unlike the real metal; the moments lower that metal by about 8 meV per Sr atom), Ti's fitted energy, bcc Nb and O₂'s fitted energy.", "Our list of phases has no other structure of this formula, so none was compared."], "caution": "Some of these results are doubtful; see the notes after them.", "structure": {"cell": {"a": 7.89}, "sites": [["Sr", "8c", 0.25, 0.25, 0.25], ["Ti", "6b", 0, 0.5, 0.5], ["Nb", "2a", 0, 0, 0], ["O", "12d", 0.25, 0, 0.5], ["O", "12e", 0.2507, 0, 0]], "relaxed_in": "r²SCAN+U (U = 1.4 eV on Ti)", "before_relaxation": {"source": "a calculated one from the Alexandria database", "space_group": "Im-3m", "cell": {"a": 7.968}, "sites": [["Sr", "8c", 0.25, 0.25, 0.25], ["Ti", "6b", 0, 0.5, 0.5], ["Nb", "2a", 0, 0, 0], ["O", "12d", 0.25, 0, 0.5], ["O", "12e", 0.2518, 0, 0]]}}, "values": {"formation_energy_eV_per_atom": -3.396, "energy_above_hull_meV_per_atom": 4, "band_gap_eV": 0.0, "states_at_fermi_level_per_eV_per_atom": 0.21, "unenhanced_sommerfeld_coefficient_mJ_per_K2_per_mol_of_atoms": 0.49, "density_g_per_cm3": 5.27, "volume_Å3_per_atom": 12.28, "magnetic_order": "none", "kind_of_order_is_decided_in_this_method": false, "list_of_orders": [{"order": "parallel spins (0.2 μB on Ti)", "energy_meV_per_magnetic_atom": -5.1}, {"order": "no moments", "energy_meV_per_magnetic_atom": 0}], "dimensions_of_bonding": 3, "is_polar": false, "nearest_neighbours_Å": {"Ti–O": 1.97, "Nb–O": 1.98, "Sr–O": 2.79}, "neighbours": {"Sr": "12 O at 2.79 Å [SrO₁₂ cuboctahedron]", "Ti": "6 O at 1.97 Å [TiO₆ octahedron]", "Nb": "6 O at 1.98 Å [NbO₆ octahedron]", "O1": "2 Ti at 1.97 Å (180° apart) and 4 Sr at 2.79 Å", "O2": "1 Ti at 1.97 Å, 1 Nb at 1.98 Å (Ti–O–Nb 180°) and 4 Sr at 2.79 Å"}, "shortest_distances_of_other_pairs_Å": {"Sr–Ti": 3.42, "Sr–Nb": 3.42, "Sr–Sr": 3.95, "Ti–Ti": 3.95, "Ti–Nb": 3.95}, "lowest_mixture_of_other_formulas": [{"formula": "Sr3Ti2NbO9", "space_group": "P-3m1", "share_of_atoms": 0.75, "formation_energy_eV_per_atom": -3.38, "structure_is_from": "Alexandria"}, {"formula": "SrTiO3", "space_group": "I4/mcm", "share_of_atoms": 0.25, "formation_energy_eV_per_atom": -3.459, "structure_is_from": "the Materials Project"}], "energy_above_that_mixture_meV_per_atom": 4}, "notes_on_the_results": {"notes": ["Through its 12 O, Sr shares faces with 6 Sr, 6 Ti and 2 Nb, and corners with 12 Sr. Through its 6 O, Ti shares faces with 8 Sr, and corners with 4 Ti (Ti–O–Ti 180°) and 2 Nb. Through its 6 O, Nb shares faces with 8 Sr, and corners with 6 Ti.", "The relaxed crystal is itself among the listed phases, one from Alexandria.", "The magnetic order is undecided, since the lowest states are too close to rank with confidence. One of them has a net moment of 0.7 μB per formula unit, and the values are for another.", "No state is clearly lower than this one, of those found from eight collinear starts. The list's distances and energies, per Ti or Nb atom, are from rougher runs with fewer k-points, on the structure relaxed from parallel spins. With the full k-points, and relaxed only where that promised a gain, this state lies 0.1 meV per Ti or Nb atom above parallel spins. That is so slight that the simpler state is shown by convention.", "Occupations of the d shells' natural orbitals, out of 1 for each spin, with U = 1.4 eV on Ti: Ti, 0.28, 0.27, 0.20 × 3 in both spins.", "Its Fermi level lies about 0.4 eV above a gap of about 2.6 eV, with 1 electron between them for every 20 atoms. A functional without exact exchange, or a high symmetry, can spread out a carrier that the real crystal traps.", "The crystal comes out as a metal with its U, which suits insulators: a U favours moments, and an order of charges or orbitals that would open a gap can be missed."]}, "run_times": {"relaxation_and_ground_state": ["The learned potential PET-MAD, first guess at the structure, which DFT may not use (20 atoms): 18 s on 4 vCPUs (AMD EPYC).", "r²SCAN+U single point, 9 runs (20 atoms): from 10 s (5×5×5 k-mesh, light settings) to 26 s (5×5×5 k-mesh, spin-polarised, light settings) on 4 vCPUs (AMD EPYC), summing to 2.3 min.", "r²SCAN+U single point, 4 runs (spin-polarised): from 9 s (40 atoms, 54 k-points, light settings) to 16 s (20 atoms, 8×8×8 k-mesh) on 16 vCPUs (AMD EPYC), summing to 51 s.", "r²SCAN+U relaxation (20 atoms, 6×6×6 k-mesh, 4 steps): 8 s on 16 vCPUs (AMD EPYC).", "r²SCAN+U single point with band energies (20 atoms, 8×8×8 k-mesh, bands at 50 k-points): 12 s on 16 vCPUs (AMD EPYC).", "Together these used 29 vCPU-minutes."]}}